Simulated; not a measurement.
{"formula": "C6H18Cl2N2O2Zn", "space_group": "P2_1", "property": "refractive index and optical absorption", "method": {"name": "r²SCAN+rVV10 by independent particles, moved to HSE06's gap, without excitons, local fields, phonons or spin–orbit coupling", "program": "dft", "known_error": "In our tests on three crystals of molecules or rare-gas atoms the refractive index was 6 to 9% too high, partly because their relaxed cells are denser than the measured ones."}, "notes": ["The onsets rest on HSE06's gap, which is too narrow in such crystals, and leave out excitons, which lower a real edge and so take back much of that error, or reverse it. In our two tests, that gap lay 0.3 and 0.4 eV above the measured edge of absorption.", "The remaining notes are on the crystal's structure and ground state.", "In a crystal of molecules, the gap in r²SCAN+rVV10 was typically 35 to 45% narrower than by G₀W₀ in our tests."], "values": {"refractive_index_at_long_wavelengths": 1.57, "electronic_permittivity": 2.45, "refractive_index_at_589_nm": 1.58, "refractive_index_at_589_nm_by_polarisation": {"along b": 1.57, "nearly perpendicular to the bc plane": 1.57, "at 8° from c": 1.6}, "birefringence_at_long_wavelengths": 0.028, "birefringence_at_589_nm": 0.029, "abbe_number": 61, "onset_of_direct_absorption_at_1_per_μm_eV": 6.73, "onset_above_band_gap_eV": 0.17, "onset_of_direct_absorption_at_10_per_μm_eV": 7.24, "direct_absorption_at_589_nm_per_μm": 0, "efficiency_of_an_ideal_solar_cell_0.5_μm_thick_by_direct_absorption_percent": 0.0}, "structure": {"cell": {"a": 6.47, "b": 10.247, "c": 9.597, "beta": 109.22}, "sites": [["N", "2a", 0.0655, 0, 0.3265], ["N", "2a", 0.069, 0.5444, 0.1943], ["H", "2a", 0.0044, 0.681, 0.0241], ["H", "2a", 0.0206, 0.8675, 0.4793], ["H", "2a", 0.0268, 0.6555, 0.5625], ["H", "2a", 0.0379, 0.8968, 0.9671], ["H", "2a", 0.148, 0.89, 0.817], ["H", "2a", 0.1688, 0.6459, 0.7594], ["H", "2a", 0.176, 0.1307, 0.1984], ["H", "2a", 0.1999, 0.4128, 0.3682], ["H", "2a", 0.2159, 0.5666, 0.0293], ["H", "2a", 0.2309, 0.5336, 0.6368], ["H", "2a", 0.2261, 0.9878, 0.556], ["H", "2a", 0.2429, 1.0099, 0.9578], ["H", "2a", 0.267, 0.6959, 0.1636], ["H", "2a", 0.2777, 0.8552, 0.4471], ["H", "2a", 0.3271, 0.4092, 0.2277], ["H", "2a", 0.3252, 0.1357, 0.392], ["H", "2a", 0.3589, 0.0009, 0.2807], ["H", "2a", 0.3766, 0.543, 0.356], ["Zn", "2a", 0.2094, 0.268, 0.7955], ["C", "2a", 0.103, 0.5921, 0.6566], ["C", "2a", 0.1025, 0.9523, 0.8939], ["C", "2a", 0.1464, 0.6286, 0.0949], ["C", "2a", 0.1564, 0.9212, 0.4638], ["C", "2a", 0.2463, 0.073, 0.2976], ["C", "2a", 0.2583, 0.4709, 0.2941], ["O", "2a", 0.0163, 0.1194, 0.7161], ["O", "2a", 0.0285, 0.4208, 0.7961], ["Cl", "2a", 0.3836, 0.2775, 0.6265], ["Cl", "2a", 0.4257, 0.256, 0.0323]], "relaxed_in": "r²SCAN+rVV10", "starting_structure": "a measured one from the Crystallography Open Database"}, "ground_state": {"method": "r²SCAN+rVV10", "program": "dft", "energy_above_hull_meV_per_atom": 242, "magnetic_order": "none"}, "notes_on_the_results": {"notes": ["Every transition is moved up by 1.27 eV, which makes the least direct gap 6.56 eV, as in HSE06. That is also its band gap.", "The transition across r²SCAN+rVV10's least direct gap, at Γ, is forbidden or nearly so: its Kane energy 2|p|²/m is under 0.01 eV. The first transition at that point whose mean Kane energy is 1 eV or more lies 0.15 eV higher.", "Some polarisation reaches 1 per μm at 6.71 eV, and at 6.95 eV all of them do, a spread of 0.24 eV. The first polarisation lies along b and the last along c, 90° apart.", "Up to 14 eV, the mean ε₂, smoothed by 0.1 eV, has a peak of 2.9 at 12.0 eV."]}, "run_times": {"this_property": ["HSE06 single point with band energies (62 atoms, 12 k-points, bands at 7 k-points): 65 s on 16 vCPUs (Intel Xeon).", "r²SCAN+rVV10 single point with independent-particle optics (62 atoms, 36 k-points, 18-point k-mesh for the optics, 237 bands, k·p interpolation between the k-points): 36 s on 16 vCPUs (AMD EPYC).", "r²SCAN+rVV10 single point with independent-particle optics (62 atoms, 36 k-points, 1 k-point for the optics, 100 empty bands): 79 s on 16 vCPUs (Intel Xeon).", "Together these used 48 vCPU-minutes."]}}